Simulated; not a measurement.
{"series": "The resistance that guests add to the Σ9 (221)[1-10] symmetric tilt boundary of Mo (bcc)", "what_changes": "the guest", "about": "These values are gathered from the members' own records, and the series may have further members that aren't given here. A pair of members is compared in the methods that have both. The methods disagree on it if two put it in opposite orders, each by more than any stated margin, and it's otherwise too close to tell if one is within that margin. Signs are counted likewise. A percentage is null where the mean size is within the margin. Agreement between methods doesn't show that they're right.", "quantities": [{"quantity": "the added specific resistance at 1.12 guests per nm², in fΩ m²", "methods_and_checks": [{"for": ["Ag", "Al", "B", "C", "Cl", "Cu", "F", "H", "Mg", "N", "Ni", "O", "P", "Ru", "S", "Sc", "Si", "Sn", "Ta", "Ti", "W", "Zn"], "about": "Landauer transmission from plane-wave DFT, in r²SCAN, PBEsol and LAK (the meta-GGA of Lebeda, Aschebrock and Kümmel), across one flat, ordered boundary that r²SCAN relaxed from potentials' proposals. The resistance leaves out the perfect crystals' ballistic one. We found no usable measurement of what a known amount of an impurity adds to a boundary's resistance. On elemental metals' clean boundaries this method missed its lab check, as in earlier studies, since real polycrystals resisted up to several times as much. The guests are an ordered array, relaxed from the lowest site that a dilute search found."}, {"for": ["Mn"], "about": "The resistance leaves out the perfect crystals' ballistic one. We found no usable measurement of what a known amount of an impurity adds to a boundary's resistance. On elemental metals' clean boundaries this method missed its lab check, as in earlier studies, since real polycrystals resisted up to several times as much. The guests are an ordered array, relaxed from the lowest site that a dilute search found."}], "members": [{"member": "Ag", "note": "The clean boundary has 0.894 fΩ m² in r²SCAN. In r²SCAN and PBEsol and LAK this cell or the clean one lacks the second, refined self-consistent run, so their difference is less sure.", "r²SCAN": -0.005, "PBEsol": -0.002, "LAK": 0.002}, {"member": "Al", "note": "The clean boundary has 0.894 fΩ m² in r²SCAN. In r²SCAN and PBEsol and LAK this cell or the clean one lacks the second, refined self-consistent run, so their difference is less sure.", "r²SCAN": -0.03, "PBEsol": -0.02, "LAK": -0.031}, {"member": "B", "note": "The clean boundary has 0.894 fΩ m² in r²SCAN. In r²SCAN and PBEsol and LAK this cell or the clean one lacks the second, refined self-consistent run, so their difference is less sure.", "r²SCAN": 0.058, "PBEsol": 0.038, "LAK": 0.091}, {"member": "C", "note": "The clean boundary has 0.894 fΩ m² in r²SCAN. In r²SCAN and PBEsol and LAK this cell or the clean one lacks the second, refined self-consistent run, so their difference is less sure.", "r²SCAN": -0.016, "PBEsol": -0.011, "LAK": -0.018}, {"member": "Cl", "note": "The clean boundary has 0.894 fΩ m² in r²SCAN. In r²SCAN and PBEsol and LAK this cell or the clean one lacks the second, refined self-consistent run, so their difference is less sure. In the transmission's longer slab r²SCAN leaves a force of 0.11 eV/Å on a relaxed atom.", "r²SCAN": 0.077, "PBEsol": 0.073, "LAK": 0.088}, {"member": "Cu", "note": "The clean boundary has 0.894 fΩ m² in r²SCAN. In r²SCAN and PBEsol and LAK this cell or the clean one lacks the second, refined self-consistent run, so their difference is less sure.", "r²SCAN": -0.04, "PBEsol": -0.03, "LAK": -0.042}, {"member": "F", "note": "The clean boundary has 0.893 fΩ m² in r²SCAN. In r²SCAN and PBEsol and LAK this cell or the clean one lacks the second, refined self-consistent run, so their difference is less sure. In the transmission's longer slab r²SCAN leaves a force of 0.10 eV/Å on a relaxed atom.", "r²SCAN": -0.01, "PBEsol": 0.001, "LAK": -0.016}, {"member": "H", "note": "The clean boundary has 0.894 fΩ m² in r²SCAN. In r²SCAN and PBEsol and LAK this cell or the clean one lacks the second, refined self-consistent run, so their difference is less sure. In the transmission's longer slab r²SCAN leaves a force of 0.11 eV/Å on a relaxed atom.", "r²SCAN": 0.0, "PBEsol": 0.002, "LAK": -0.002}, {"member": "Mg", "note": "The clean boundary has 0.894 fΩ m² in r²SCAN. In r²SCAN and PBEsol and LAK this cell or the clean one lacks the second, refined self-consistent run, so their difference is less sure.", "r²SCAN": 0.006, "PBEsol": 0.015, "LAK": -0.001}, {"member": "Mn", "r²SCAN": -0.032, "PBEsol": -0.029, "LDA": -0.027}, {"member": "N", "note": "The clean boundary has 0.894 fΩ m² in r²SCAN. In r²SCAN and PBEsol and LAK this cell or the clean one lacks the second, refined self-consistent run, so their difference is less sure.", "r²SCAN": 0.025, "PBEsol": 0.017, "LAK": 0.042}, {"member": "Ni", "note": "The clean boundary has 0.894 fΩ m² in r²SCAN. In r²SCAN and PBEsol and LAK this cell or the clean one lacks the second, refined self-consistent run, so their difference is less sure.", "r²SCAN": -0.052, "PBEsol": -0.041, "LAK": -0.056}, {"member": "O", "note": "The clean boundary has 0.893 fΩ m² in r²SCAN. In r²SCAN and PBEsol and LAK this cell or the clean one lacks the second, refined self-consistent run, so their difference is less sure.", "r²SCAN": 0.006, "PBEsol": 0.002, "LAK": 0.018}, {"member": "P", "note": "The clean boundary has 0.894 fΩ m² in r²SCAN. In r²SCAN and PBEsol and LAK this cell or the clean one lacks the second, refined self-consistent run, so their difference is less sure. In the transmission's longer slab r²SCAN leaves a force of 0.10 eV/Å on a relaxed atom.", "r²SCAN": -0.043, "PBEsol": -0.031, "LAK": -0.044}, {"member": "Ru", "note": "The clean boundary has 0.894 fΩ m² in r²SCAN. In r²SCAN and PBEsol and LAK this cell or the clean one lacks the second, refined self-consistent run, so their difference is less sure. In the transmission's longer slab r²SCAN leaves a force of 0.10 eV/Å on a relaxed atom.", "r²SCAN": -0.003, "PBEsol": -0.004, "LAK": -0.002}, {"member": "S", "note": "The clean boundary has 0.894 fΩ m² in r²SCAN. In r²SCAN and PBEsol and LAK this cell or the clean one lacks the second, refined self-consistent run, so their difference is less sure. In the transmission's longer slab r²SCAN leaves a force of 0.10 eV/Å on a relaxed atom.", "r²SCAN": 0.008, "PBEsol": 0.013, "LAK": 0.01}, {"member": "Sc", "note": "The clean boundary has 0.894 fΩ m² in r²SCAN. In r²SCAN and PBEsol and LAK this cell or the clean one lacks the second, refined self-consistent run, so their difference is less sure.", "r²SCAN": -0.032, "PBEsol": -0.02, "LAK": -0.041}, {"member": "Si", "note": "The clean boundary has 0.894 fΩ m² in r²SCAN. In r²SCAN and PBEsol and LAK this cell or the clean one lacks the second, refined self-consistent run, so their difference is less sure. In the transmission's longer slab r²SCAN leaves a force of 0.10 eV/Å on a relaxed atom.", "r²SCAN": -0.051, "PBEsol": -0.038, "LAK": -0.055}, {"member": "Sn", "note": "The clean boundary has 0.894 fΩ m² in r²SCAN. In r²SCAN and PBEsol and LAK this cell or the clean one lacks the second, refined self-consistent run, so their difference is less sure.", "r²SCAN": -0.017, "PBEsol": -0.007, "LAK": -0.024}, {"member": "Ta", "note": "The clean boundary has 0.894 fΩ m² in r²SCAN. In r²SCAN and PBEsol and LAK this cell or the clean one lacks the second, refined self-consistent run, so their difference is less sure. In the transmission's longer slab r²SCAN leaves a force of 0.10 eV/Å on a relaxed atom.", "r²SCAN": -0.079, "PBEsol": -0.063, "LAK": -0.092}, {"member": "Ti", "note": "The clean boundary has 0.894 fΩ m² in r²SCAN. In r²SCAN and PBEsol and LAK this cell or the clean one lacks the second, refined self-consistent run, so their difference is less sure. In the transmission's longer slab r²SCAN leaves a force of 0.11 eV/Å on a relaxed atom.", "r²SCAN": -0.079, "PBEsol": -0.064, "LAK": -0.092}, {"member": "W", "note": "The clean boundary has 0.894 fΩ m² in r²SCAN. In r²SCAN the guest hardly binds to this boundary, if at all, so it wouldn't gather there. Its site lies 3.8 Å from the plane, inside a grain. In r²SCAN and PBEsol and LAK this cell or the clean one lacks the second, refined self-consistent run, so their difference is less sure. In the transmission's longer slab r²SCAN leaves a force of 0.11 eV/Å on a relaxed atom.", "r²SCAN": 0.004, "PBEsol": 0.003, "LAK": 0.004}, {"member": "Zn", "note": "The clean boundary has 0.894 fΩ m² in r²SCAN. In r²SCAN and PBEsol and LAK this cell or the clean one lacks the second, refined self-consistent run, so their difference is less sure.", "r²SCAN": -0.029, "PBEsol": -0.02, "LAK": -0.03}], "agreement": {"margin": 0.027, "PBEsol against r²SCAN": {"on_each_member's_sign": {"agree": 9, "disagree": 0, "too_close_to_tell": 14}, "on_each_pair's_order": {"agree": 126, "disagree": 0, "too_close_to_tell": 127}, "mean_difference": 0.00513, "mean_absolute_difference_as_percent_of_the_mean_size": 27.6, "mean_absolute_difference_in_changes_between_members_as_percent_of_their_mean_size": 22.2}, "LAK against r²SCAN": {"on_each_member's_sign": {"agree": 11, "disagree": 0, "too_close_to_tell": 11}, "on_each_pair's_order": {"agree": 137, "disagree": 0, "too_close_to_tell": 94}, "mean_difference": 0.0005, "mean_absolute_difference_as_percent_of_the_mean_size": 23.1, "mean_absolute_difference_in_changes_between_members_as_percent_of_their_mean_size": 25.3}}}, {"quantity": "the added specific resistance at 3.36 guests per nm², in fΩ m²", "methods_and_checks": [{"for": ["Ag", "Al", "B", "C", "Cl", "Cu", "H", "Mg", "N", "Ni", "O", "P", "Ru", "S", "Sc", "Si", "Sn", "Ta", "Ti", "W", "Zn"], "about": "Landauer transmission from plane-wave DFT, in r²SCAN, PBEsol and LAK (the meta-GGA of Lebeda, Aschebrock and Kümmel), across one flat, ordered boundary that r²SCAN relaxed from potentials' proposals. The resistance leaves out the perfect crystals' ballistic one. We found no usable measurement of what a known amount of an impurity adds to a boundary's resistance. On elemental metals' clean boundaries this method missed its lab check, as in earlier studies, since real polycrystals resisted up to several times as much. The guests are an ordered array, relaxed from the lowest site that a dilute search found."}, {"for": ["Mn"], "about": "The resistance leaves out the perfect crystals' ballistic one. We found no usable measurement of what a known amount of an impurity adds to a boundary's resistance. On elemental metals' clean boundaries this method missed its lab check, as in earlier studies, since real polycrystals resisted up to several times as much. The guests are an ordered array, relaxed from the lowest site that a dilute search found."}], "members": [{"member": "Ag", "note": "The clean boundary has 0.894 fΩ m² in r²SCAN. In r²SCAN and PBEsol and LAK this cell or the clean one lacks the second, refined self-consistent run, so their difference is less sure. In the transmission's longer slab r²SCAN leaves a force of 0.12 eV/Å on a relaxed atom.", "r²SCAN": 0.024, "PBEsol": 0.031, "LAK": 0.026}, {"member": "Al", "note": "The clean boundary has 0.894 fΩ m² in r²SCAN. In r²SCAN and PBEsol and LAK this cell or the clean one lacks the second, refined self-consistent run, so their difference is less sure. In the transmission's longer slab r²SCAN leaves a force of 0.11 eV/Å on a relaxed atom.", "r²SCAN": 0.238, "PBEsol": 0.193, "LAK": 0.313}, {"member": "B", "note": "The clean boundary has 0.894 fΩ m² in r²SCAN. From its start at the searched site the grains slid by 0.5 Å, and neighbours' distances changed by up to 0.5 Å. So the boundary has changed its form, and the added resistance includes that. In r²SCAN and PBEsol and LAK this cell or the clean one lacks the second, refined self-consistent run, so their difference is less sure.", "r²SCAN": 0.201, "PBEsol": 0.155, "LAK": 0.277}, {"member": "C", "note": "The clean boundary has 0.894 fΩ m² in r²SCAN. In r²SCAN and PBEsol and LAK this cell or the clean one lacks the second, refined self-consistent run, so their difference is less sure.", "r²SCAN": 0.094, "PBEsol": 0.078, "LAK": 0.126}, {"member": "Cl", "note": "The clean boundary has 0.894 fΩ m² in r²SCAN. In r²SCAN and PBEsol and LAK this cell or the clean one lacks the second, refined self-consistent run, so their difference is less sure. In the transmission's longer slab r²SCAN leaves a force of 0.10 eV/Å on a relaxed atom.", "r²SCAN": 0.478, "PBEsol": 0.429, "LAK": 0.537}, {"member": "Cu", "note": "The clean boundary has 0.894 fΩ m² in r²SCAN. In r²SCAN and PBEsol and LAK this cell or the clean one lacks the second, refined self-consistent run, so their difference is less sure.", "r²SCAN": 0.103, "PBEsol": 0.093, "LAK": 0.129}, {"member": "H", "note": "The clean boundary has 0.894 fΩ m² in r²SCAN. In r²SCAN and PBEsol and LAK this cell or the clean one lacks the second, refined self-consistent run, so their difference is less sure. In the transmission's longer slab r²SCAN leaves a force of 0.11 eV/Å on a relaxed atom.", "r²SCAN": 0.036, "PBEsol": 0.044, "LAK": 0.036}, {"member": "Mg", "note": "The clean boundary has 0.894 fΩ m² in r²SCAN. In r²SCAN and PBEsol and LAK this cell or the clean one lacks the second, refined self-consistent run, so their difference is less sure. In the transmission's longer slab r²SCAN leaves a force of 0.11 eV/Å on a relaxed atom.", "r²SCAN": 0.218, "PBEsol": 0.205, "LAK": 0.246}, {"member": "Mn", "r²SCAN": -0.041, "PBEsol": -0.088, "LDA": -0.085}, {"member": "N", "note": "The clean boundary has 0.894 fΩ m² in r²SCAN. In r²SCAN and PBEsol and LAK this cell or the clean one lacks the second, refined self-consistent run, so their difference is less sure. In the transmission's longer slab r²SCAN leaves a force of 0.12 eV/Å on a relaxed atom.", "r²SCAN": 0.236, "PBEsol": 0.224, "LAK": 0.269}, {"member": "Ni", "note": "The clean boundary has 0.894 fΩ m² in r²SCAN. In r²SCAN and PBEsol and LAK this cell or the clean one lacks the second, refined self-consistent run, so their difference is less sure.", "r²SCAN": 0.058, "PBEsol": 0.053, "LAK": 0.073}, {"member": "O", "note": "The clean boundary has 0.893 fΩ m² in r²SCAN. In r²SCAN and PBEsol and LAK this cell or the clean one lacks the second, refined self-consistent run, so their difference is less sure. In the transmission's longer slab r²SCAN leaves a force of 0.12 eV/Å on a relaxed atom.", "r²SCAN": 0.208, "PBEsol": 0.19, "LAK": 0.244}, {"member": "P", "note": "The clean boundary has 0.894 fΩ m² in r²SCAN. In r²SCAN and PBEsol and LAK this cell or the clean one lacks the second, refined self-consistent run, so their difference is less sure. In the transmission's longer slab r²SCAN leaves a force of 0.12 eV/Å on a relaxed atom.", "r²SCAN": 0.195, "PBEsol": 0.147, "LAK": 0.264}, {"member": "Ru", "note": "The clean boundary has 0.894 fΩ m² in r²SCAN. In r²SCAN and PBEsol and LAK this cell or the clean one lacks the second, refined self-consistent run, so their difference is less sure.", "r²SCAN": 0.021, "PBEsol": 0.006, "LAK": 0.049}, {"member": "S", "note": "The clean boundary has 0.894 fΩ m² in r²SCAN. In r²SCAN and PBEsol and LAK this cell or the clean one lacks the second, refined self-consistent run, so their difference is less sure.", "r²SCAN": 0.206, "PBEsol": 0.19, "LAK": 0.233}, {"member": "Sc", "note": "The clean boundary has 0.894 fΩ m² in r²SCAN. In r²SCAN and PBEsol and LAK this cell or the clean one lacks the second, refined self-consistent run, so their difference is less sure. In the transmission's longer slab r²SCAN leaves a force of 0.11 eV/Å on a relaxed atom.", "r²SCAN": 0.147, "PBEsol": 0.136, "LAK": 0.176}, {"member": "Si", "note": "The clean boundary has 0.894 fΩ m² in r²SCAN. In r²SCAN and PBEsol and LAK this cell or the clean one lacks the second, refined self-consistent run, so their difference is less sure. In the transmission's longer slab r²SCAN leaves a force of 0.12 eV/Å on a relaxed atom.", "r²SCAN": 0.234, "PBEsol": 0.186, "LAK": 0.313}, {"member": "Sn", "note": "The clean boundary has 0.894 fΩ m² in r²SCAN. In r²SCAN and PBEsol and LAK this cell or the clean one lacks the second, refined self-consistent run, so their difference is less sure. In the transmission's longer slab r²SCAN leaves a force of 0.10 eV/Å on a relaxed atom.", "r²SCAN": 0.217, "PBEsol": 0.2, "LAK": 0.245}, {"member": "Ta", "note": "The clean boundary has 0.894 fΩ m² in r²SCAN. In r²SCAN and PBEsol and LAK this cell or the clean one lacks the second, refined self-consistent run, so their difference is less sure. In the transmission's longer slab r²SCAN leaves a force of 0.11 eV/Å on a relaxed atom.", "r²SCAN": -0.174, "PBEsol": -0.137, "LAK": -0.208}, {"member": "Ti", "note": "The clean boundary has 0.894 fΩ m² in r²SCAN. In r²SCAN and PBEsol and LAK this cell or the clean one lacks the second, refined self-consistent run, so their difference is less sure. In the transmission's longer slab r²SCAN leaves a force of 0.10 eV/Å on a relaxed atom.", "r²SCAN": -0.077, "PBEsol": -0.057, "LAK": -0.09}, {"member": "W", "note": "The clean boundary has 0.894 fΩ m² in r²SCAN. In r²SCAN the guest hardly binds to this boundary, if at all, so it wouldn't gather there. Its site lies 3.8 Å from the plane, inside a grain. In r²SCAN and PBEsol and LAK this cell or the clean one lacks the second, refined self-consistent run, so their difference is less sure. In the transmission's longer slab r²SCAN leaves a force of 0.11 eV/Å on a relaxed atom.", "r²SCAN": 0.0, "PBEsol": 0.001, "LAK": -0.001}, {"member": "Zn", "note": "The clean boundary has 0.894 fΩ m² in r²SCAN. In r²SCAN and PBEsol and LAK this cell or the clean one lacks the second, refined self-consistent run, so their difference is less sure. In the transmission's longer slab r²SCAN leaves a force of 0.10 eV/Å on a relaxed atom.", "r²SCAN": 0.156, "PBEsol": 0.132, "LAK": 0.207}], "agreement": {"margin": 0.027, "PBEsol against r²SCAN": {"on_each_member's_sign": {"agree": 19, "disagree": 0, "too_close_to_tell": 3}, "on_each_pair's_order": {"agree": 188, "disagree": 1, "too_close_to_tell": 42}, "mean_difference": -0.0167, "mean_absolute_difference_as_percent_of_the_mean_size": 15.3, "mean_absolute_difference_in_changes_between_members_as_percent_of_their_mean_size": 17.0}, "LAK against r²SCAN": {"on_each_member's_sign": {"agree": 18, "disagree": 0, "too_close_to_tell": 3}, "on_each_pair's_order": {"agree": 172, "disagree": 0, "too_close_to_tell": 38}, "mean_difference": 0.0307, "mean_absolute_difference_as_percent_of_the_mean_size": 22.3, "mean_absolute_difference_in_changes_between_members_as_percent_of_their_mean_size": 22.6}}}]}